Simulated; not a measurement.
{"property": "capture of carriers at a defect's level", "host": "Hf₀.₅Zr₀.₅O₂ in hafnia's polar orthorhombic form, with Hf and Zr in alternate (001) planes", "formula": "HfZrO4", "space_group": "Pc", "defect": "Ta on a site of Hf next to an interstitial H", "symbol": "Ta_Hf–H_i", "level": "(+1/0)", "series": ["Capture at the levels of Ta_Hf–H_i in Hf₀.₅Zr₀.₅O₂ in hafnia's polar orthorhombic form, with Hf and Zr in alternate (001) planes", "Capture at the (+1/0) level of Ta_Hf in Hf₀.₅Zr₀.₅O₂ in hafnia's polar orthorhombic form, with Hf and Zr in alternate (001) planes, alone and with a neighbouring defect", "Capture at the (+1/0) level of H_i in Hf₀.₅Zr₀.₅O₂ in hafnia's polar orthorhombic form, with Hf and Zr in alternate (001) planes, alone and with a neighbouring defect"], "method": "Every value is calculated by DFT, and not measured, in our plane-wave PAW DFT code. Each is under its method's name: the screened hybrid HSE06; DD-r²SCAN, which is r²SCAN with a share of 1/ε∞ = 0.205 of unscreened exact exchange; the middle-range hybrid HISS; or plain r²SCAN, whose gap is too narrow. The cell has 144 sites, on r²SCAN's lattice, with one mean-value k-point and smooth cutoffs centred on 510 eV (HSE06 and HISS) and 540 eV (DD-r²SCAN and r²SCAN). Each charge's start came from a search of many sites, shapes and spins in r²SCAN and HSE06, on an earlier build. HSE06 relaxed those starts. To find two states that a downhill path joins, one charge's structure is then given the other charge and relaxed. Each method relaxed both states at those spins, and followed each along the line through the minima, with closed shells kept unpolarised. Lower electronic states were searched for at both minima's structures, and not at the other points. The points take a looser SCF tolerance than the default, which moved a test's energy by under 0.2 meV. Where the carrier leaves its orbital on the defect, the difference of the two curves is extended as a straight line. Levels have Kumagai and Oba's correction (Phys. Rev. B 89, 195205), and count from that method's own band edges. The ions beyond the cell are added, as a second vibration that a point charge displaces, to the relaxation energies, Huang–Rhys factors, light, barriers and cross-sections. Cross-sections follow Alkauskas, Yan and Van de Walle (Phys. Rev. B 90, 075202), on each method's anharmonic curves. All take HSE06's electron–phonon coupling with the bands within 26 meV of the edge, uncorrected for the cell's charge, and a point charge's Sommerfeld factor at HSE06's harmonic mean mass. That analysis is by our own code. There is no spin–orbit coupling, dispersion term, vibrational entropy or narrowing of the gap by vibrations.", "lab_check": {"result": "This kind missed most of the marks that were set before it was compared with measurements. Only its levels passed. The figures are HSE06's, mostly for Si, Ge and GaN, and no gate oxide or silicon nitride was checked.", "levels": "Passed in HSE06 and DD-r²SCAN, and missed in the other two. 55 of 57 were found, and missed by 0.13 eV on average (10% of the gap), and by up to 0.67. DD-r²SCAN's missed by 0.13, HISS's by 0.18 and r²SCAN's by 0.28. Differences within a host missed by 0.14 eV, which is 90% of their mean size, though those over 0.2 eV had the right sign in 93% of pairs. The only three in oxides (Ga₂O₃ and ZnO) were all about 0.4 eV too shallow (34 to 71% of their depth). HSE06's gaps of GaN and AlN are 8% too narrow, and the other hybrids' 5 to 16% too wide. Oxides' gaps may be further off.", "relaxation_energies": "Missed. 20 were too large by 0.17 eV on average (53% of the measured mean), as an offset and not a factor, and the other hybrids' were larger still. In GaN about 0.07 eV of that comes from how the measured ones are defined. Changes within a host were good to 28%, and those over 0.1 eV had the right sign in 96% of pairs. Ten phonon energies were 37% too low, largely as they leave out the ions beyond the cell.", "light": "Missed. All 16 energies were too low, by 0.45 eV on average (17%; DD-r²SCAN's missed by 12% and HISS's by 11%) and by up to 1.3 in ZnO, though changes over 0.2 eV within a host all had the right sign. Ten widths in GaN were within 11% on average, but their order was unreliable.", "cross_sections": "Missed badly. 30 of 44 got a value. The 16 that release under three times their relaxation energy were off by a median factor of 10, and by up to 10⁵. The other 14 were off by a median factor of about 6,000, and by up to 10¹⁰ or more, nearly all too low, as were all 7 at attractive centres.", "barriers": "Missed. The cross-sections' own had a value for only 11, which missed by 0.02 eV on average, or as much as their size. Of the 16 classical barriers on the curves, 8 were under 0.1 eV, and the rest were 0.12 to 2.3 eV. So a high barrier or a small cross-section here doesn't show that the real capture is slow."}, "known_error": "A random sample, of 69 levels of 25 defects, was repeated in HSE06 in a cell about twice as large, at one k-point. In gaps over 2 eV the levels moved by 0.3% of the gap on average, the relaxation energies by 1.5% of their mean and the barriers by 5% of theirs. In narrower gaps those were 1.3%, 7% and 27%, the last mostly in a few cases. Cross-sections typically moved under twofold, but at worst by over 10⁵ (in Ge). By the later, fuller set of those repeats, about one in nine distances between the minima, and one in seven Huang–Rhys factors, moved by 10% or more. Searching 26 crossings in all coordinates changed their barriers by about 20% of their mean, and lowered 5 by over 0.1 eV. In a small cell, VASP's HSE06 repeated 172 sums of the two relaxation energies to 0.3% of their mean in the wider gaps, and to 0.5% in the narrower. In one more it ended in another electronic state, and was 55% higher. A barrier that rests on an extended curve is rough. Searching 61 defects again, with three times the random moves, found a lower state at 7 of their 183 stable charges (4%).", "definitions": "Q is the mass-weighted distance along the straight line from the higher charge's minimum (x = 0) to the lower's (x = 1). A charge's relaxation energy is its energy at the other's structure above its own minimum. Its phonon energy is from the cell's curvature along Q about that minimum, and its Huang–Rhys factor counts the phonons in its relaxation. A barrier on the curves is the least classical energy at which the two states meet, with the carrier at its band's edge. Tunnelling or a crossing off the line can make a real activation energy far lower, and a repulsive centre's field adds to it. Marcus's is (released − λ)²/4λ, for the mean relaxation energy λ, where the two are within twofold. A capture is inverted if it releases more than the final charge's relaxation energy. Light's energies are vertical ones, between the level and that band's edge. They're given where they lie in the gap and both charges keep the carrier on the defect, and don't show that it glows. A width is at half height, for a Gaussian. It takes one vibration along the line for all those in the cell, and so is narrower than they would give wherever soft and stiff ones both take part. A cross-section is for direct capture by many phonons alone, into one final structure, and is the coefficient over √(3kT/m), with the density-of-states mass. It leaves out capture through excited or hydrogen-like states, other vibrations, Auger capture and light, so a real one can be far larger. The carrier is taken to be in its band, though many oxides trap holes by themselves. A host's atom between the sites, with an empty site beside it, has sometimes just swung aside by about 1 Å, with its bonds whole. A small v is a vacancy.", "notes_with_values_in_HSE06_unless_they_name_another_method": ["In this host HSE06 traps a hole with no defect, about 0.35 eV from its band's edge. So a defect binds one only by as much as its level is deeper than that.", "Some of these results are doubtful; see the notes after them."], "band_gap_eV": {"HSE06": 5.62, "DD-r²SCAN": 6.33, "HISS": 6.49, "r²SCAN": 4.47}, "level_above_valence_band_eV": {"HSE06": 3.04, "DD-r²SCAN": 3.43, "HISS": 3.79, "r²SCAN": 2.15}, "distance_between_the_minima_u½Å": {"HSE06": 4.5, "DD-r²SCAN": 4.49, "HISS": 4.6, "r²SCAN": 4.3}, "longest_move_of_an_atom_Å": {"HSE06": 0.89, "DD-r²SCAN": 0.91, "HISS": 0.96, "r²SCAN": 0.81}, "part_of_each_relaxation_energy_from_ions_beyond_the_cell_eV": 0.29, "states": [{"charge": 1, "net_spin_μB": 1, "structure_in_HSE06": "One Ta lies on a 7-fold site of Hf, with 7 O at 2.02 to 2.24 Å. One H lies between the sites, with 1 O at 0.97 Å. Those two atoms are 2.70 Å apart.", "relaxation_energy_eV": {"HSE06": 2.42, "DD-r²SCAN": 2.5, "HISS": 2.83, "r²SCAN": 2.04}, "phonon_energy_meV": {"HSE06": 79, "DD-r²SCAN": 80, "HISS": 77, "r²SCAN": 85}, "Huang_Rhys_factor": {"HSE06": 30.0, "DD-r²SCAN": 31.0, "HISS": 36.0, "r²SCAN": 24.0}}, {"charge": 0, "net_spin_μB": 0, "structure_in_HSE06": "One Ta lies on a 7-fold site of Hf, with 1 H at 1.78 Å and 7 O at 1.98 to 2.22 Å. One H lies between the sites, with 1 Ta at 1.78 Å, 5 O at 2.07 to 2.20 Å and 1 Zr at 2.14 Å. Those two atoms are 1.78 Å apart.", "relaxation_is_a_rough_one_from_an_extended_curve_in": "r²SCAN", "relaxation_energy_eV": {"HSE06": 2.99, "DD-r²SCAN": 3.17, "HISS": 3.22, "r²SCAN": 2.84}, "phonon_energy_meV": {"HSE06": 61, "DD-r²SCAN": 64, "HISS": 67, "r²SCAN": 58}, "Huang_Rhys_factor": {"HSE06": 48.0, "DD-r²SCAN": 48.0, "HISS": 47.0, "r²SCAN": 47.0}}], "electron_capture": {"reaction": "Ta_Hf–H_i(+1) + e⁻ → Ta_Hf–H_i(0)", "centre": "attractive", "energy_released_eV": {"HSE06": 2.58, "DD-r²SCAN": 2.9, "HISS": 2.71, "r²SCAN": 2.32}, "barrier_rests_on_an_extended_curve_in": "r²SCAN", "barrier_on_the_curves_eV": {"DD-r²SCAN": 0.06}, "Marcus's_barrier_eV": {"HSE06": 0.0, "DD-r²SCAN": 0.0, "HISS": 0.01, "r²SCAN": 0.0}, "absorbed_light_that_frees_the_carrier_eV": {"HSE06": 5.0, "DD-r²SCAN": 5.4, "HISS": 5.54, "r²SCAN": 4.36}, "doubts_on_the_cross_section": "An attractive centre often captures much faster through its hydrogen-like states. A value over 2.4e-14 cm² passes what s-wave scattering allows at 300 K, so it only shows that the capture is very fast.", "direct_multiphonon_cross_section_at_300_K_cm²": {"HSE06": 5.2e-15, "DD-r²SCAN": 7.9e-14, "HISS": 1.1e-16, "r²SCAN": 2.1e-15}, "its_range_among_the_hybrids_in_decades": 2.9, "in_HSE06": {"coupling_eV_per_u½Å": 0.018, "coupling_taken_at": "Ta_Hf–H_i(0)", "Sommerfeld_factor_at_300_K": 9.2, "coefficient_at_300_K_cm³_per_s": 4.5e-08, "cross_section_cm²": {"150 K": 2.5e-15, "450 K": 9.1e-15}, "its_activation_energy_near_300_K_eV": 0.04}}, "hole_capture": {"reaction": "Ta_Hf–H_i(0) + h⁺ → Ta_Hf–H_i(+1)", "centre": "neutral", "energy_released_eV": {"HSE06": 3.04, "DD-r²SCAN": 3.43, "HISS": 3.79, "r²SCAN": 2.15}, "barrier_on_the_curves_eV": {"r²SCAN": 0.0}, "Marcus's_barrier_eV": {"HSE06": 0.01, "DD-r²SCAN": 0.03, "HISS": 0.05, "r²SCAN": 0.01}, "emitted_light_eV": {"HSE06": 0.61, "DD-r²SCAN": 0.93, "HISS": 0.95, "r²SCAN": 0.11}, "its_width_at_0_K_eV": {"DD-r²SCAN": 0.56, "HISS": 0.59}, "doubts_on_the_cross_section": "In HSE06, DD-r²SCAN and HISS the curves cross close to the minimum at which the coupling was taken, where a coupling that is linear in the move vanishes, so the cross-section may be off tenfold or more, mostly by being too small.", "direct_multiphonon_cross_section_at_300_K_cm²": {"HSE06": 4.2e-17, "DD-r²SCAN": 3.3e-18, "HISS": 4e-18}, "its_range_among_the_hybrids_in_decades": 1.1, "in_HSE06": {"coupling_eV_per_u½Å": 0.042, "coupling_taken_at": "Ta_Hf–H_i(0)", "Sommerfeld_factor_at_300_K": 1.0, "coefficient_at_300_K_cm³_per_s": 3.1e-10, "cross_section_cm²": {"150 K": 4.5e-17, "450 K": 5.2e-17}, "its_activation_energy_near_300_K_eV": 0.01}}, "agreement_between_methods": {"the_level_lies": {"in the gap's upper half": "HSE06, DD-r²SCAN and HISS", "in the gap's lower half": "r²SCAN"}, "the_lower_barrier_on_the_curves_is": {"neither, within 0.05 eV or both too high": "HSE06", "the electron's": "DD-r²SCAN and HISS", "the hole's": "r²SCAN"}, "the_electron's_capture_is": {"not inverted": "HSE06, DD-r²SCAN, HISS and r²SCAN"}, "the_hole's_capture_is": {"inverted": "HSE06, DD-r²SCAN, HISS and r²SCAN"}, "range_of_λ_among_the_hybrids_as_percent_of_its_mean": 11}, "atoms_in_HSE06": {"orbital_that_takes_the_carrier": "By Löwdin's projections at x = 0.5 and one k-point, which can make like atoms differ, it has 28% on Ta1 (mostly d), 21% on H1 (mostly s) and 18% on O1 (mostly p), and 2% on the half of the atoms that is furthest from the defect.", "bonds_and_near_distances_that_change_most_Å_from_+1_to_0": ["O1–H1 0.972 → 2.066", "Ta1–H1 2.699 → 1.784", "Hf1–H1 2.552 → 3.238", "O1–Hf2 3.371 → 2.819", "Zr2–H1 2.591 → 2.137", "Zr1–H1 2.431 → 2.684"], "columns": "atom | place at x = 0, in Å from the defect's middle | move to x = 1, in Å | moments at x = 0 and 1, in μB | Bader charges likewise", "nearest_atoms": ["Ta1 | 0.09 0.22 1.33 | 0.01 0.03 -0.10 | 0.67 0.00 | 2.70 2.96", "H1 | -0.09 -0.22 -1.33 | 0.32 0.28 0.79 | 0.02 0.00 | 0.56 -0.43", "O1 | 0.52 -0.77 -1.85 | 0.21 -0.26 -0.37 | 0.02 0.00 | -1.32 -1.36", "O2 | -0.82 -1.45 0.65 | 0.01 0.02 0.06 | 0.03 0.00 | -1.36 -1.33", "O3 | 0.60 -0.82 3.07 | -0.03 0.02 -0.04 | 0.01 0.00 | -1.34 -1.34", "O4 | 1.81 -0.76 0.64 | 0.03 0.03 0.09 | 0.02 0.00 | -1.36 -1.34", "O5 | -1.30 1.18 2.56 | 0.05 -0.01 -0.02 | 0.02 0.00 | -1.37 -1.37", "O6 | 1.14 1.61 0.09 | 0.03 0.16 0.10 | 0.04 0.00 | -1.38 -1.35", "O7 | -1.28 1.18 -2.47 | -0.03 -0.01 0.00 | 0.00 0.00 | -1.39 -1.39", "O8 | 1.30 1.54 2.57 | 0.01 -0.01 0.02 | 0.01 0.00 | -1.37 -1.36", "O9 | -1.50 1.18 0.07 | -0.02 0.05 0.04 | 0.02 0.00 | -1.38 -1.36", "O10 | -2.02 -1.51 -1.90 | 0.02 0.03 -0.01 | 0.00 0.00 | -1.37 -1.37", "Zr1 | -0.32 -2.64 -1.16 | 0.07 0.14 -0.05 | 0.01 0.00 | 2.73 2.74", "O11 | 1.34 1.51 -2.48 | -0.05 0.01 0.04 | 0.00 0.00 | -1.39 -1.39", "Hf1 | 0.06 0.26 -3.83 | 0.02 -0.07 0.05 | 0.00 0.00 | 2.77 2.78", "Zr2 | 2.45 0.24 -1.16 | -0.18 -0.06 0.02 | 0.02 0.00 | 2.73 2.71", "Hf2 | 2.70 -2.49 -3.76 | -0.04 0.04 0.05 | 0.00 0.00 | 2.78 2.79"]}, "curves_in_HSE06": {"columns": "x | Q in u½Å | the cell's energy in eV above its own minimum, of Ta_Hf–H_i(+1) | of Ta_Hf–H_i(0). Brackets mark a point that the curve leaves out, as one charge's electrons are changing their state there or before it, and a dash one that wasn't obtained.", "points": ["-0.36 | -1.61 | 2.481 | (5.349)", "-0.26 | -1.16 | 1.376 | (4.233)", "-0.17 | -0.77 | 0.607 | (3.446)", "-0.11 | -0.49 | 0.239 | 3.050", "0.00 | 0.00 | 0.000 | 2.705", "0.12 | 0.56 | 0.214 | 2.618", "0.25 | 1.13 | 0.598 | 2.500", "0.38 | 1.69 | 0.861 | 2.151", "0.50 | 2.25 | 0.997 | 1.609", "0.62 | 2.81 | 1.134 | 1.013", "0.75 | 3.38 | 1.351 | 0.491", "0.88 | 3.94 | 1.679 | 0.132", "1.00 | 4.50 | 2.136 | 0.000", "1.13 | 5.09 | 2.779 | 0.166", "1.25 | 5.61 | 3.517 | 0.625", "1.36 | 6.12 | (4.470) | 1.429", "1.47 | 6.62 | – | 2.635"]}, "host_crystal": {"primitive_cell_Å": ["0.0000 5.0511 0.0000", "-0.0077 0.0000 5.0781", "5.2654 0.0000 -0.0080"], "supercell_matrix": [[-2, 1, -1], [1, -2, -1], [-1, -2, 1]], "nearest_image_Å": 12.5, "means_over_directions_in_r²SCAN": {"optical_permittivity": 4.88, "static_permittivity": 23.6, "mean_longitudinal_optical_phonon_meV": 83}, "masses_of_one_band_and_valley_in_HSE06": {"electron": {"density_of_states": 1.8, "harmonic_mean": 1.8}, "hole": {"density_of_states": 2.5, "harmonic_mean": 1.7}}}, "notes_on_the_results": {"notes_with_values_in_HSE06_unless_they_name_another_method": ["This Ta_Hf–H_i(+1) lies 0.06 eV above the lowest that was found at that charge. The level between the two charges' lowest states is at 3.10 eV from the valence band's edge.", "Ta_Hf–H_i(+1) is never the lowest charge (a negative U), by at least 0.68 eV: +2 and 0 are equal at 3.78 eV from the valence band's edge.", "At the other charge's structure Ta_Hf–H_i(0) has a lower electronic state than the one whose values are given: by 0.38 eV in HSE06 (net spin 2 μB), 0.55 eV in DD-r²SCAN (net spin 2 μB) and 0.55 eV in HISS (net spin 2 μB).", "In HSE06, DD-r²SCAN, HISS and r²SCAN an atom moves by over 0.6 Å, so one straight vibration describes the change only roughly."]}, "run_times": ["HSE06 relaxation and search for lower electronic states in our DFT code, 3 runs (145 atoms): 32 to 70 s each on one H100.", "HSE06 in our DFT code: both charges' relaxations, the points of both curves, and the searches for lower electronic states (145 atoms): 338 s on one H100.", "HSE06 relaxation of the perfect supercell, and band edges in the primitive cell, in our DFT code (144 atoms): 24 s on one H200.", "HSE06 electron–phonon couplings with the band edges in our DFT code (145 atoms): 65 s on one H100.", "DD-r²SCAN in our DFT code: both charges' relaxations, the points of both curves, and the searches for lower electronic states (145 atoms): 366 s on one H100.", "DD-r²SCAN relaxation of the perfect supercell, and band edges in the primitive cell, in our DFT code (144 atoms): 24 s on one H200.", "HISS in our DFT code: both charges' relaxations, the points of both curves, and the searches for lower electronic states (145 atoms): 440 s on one H100.", "HISS relaxation of the perfect supercell, and band edges in the primitive cell, in our DFT code (144 atoms): 34 s on one H200.", "r²SCAN in our DFT code: both charges' relaxations, the points of both curves, and the searches for lower electronic states (145 atoms): 1,229 s on 32 vCPUs (Intel Xeon 6975P-C).", "r²SCAN relaxation of the perfect supercell, and band edges in the primitive cell, in our DFT code (144 atoms): 17 s on 32 vCPUs (AMD EPYC)."]}